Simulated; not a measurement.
{"formula": "Ca", "space_group": "Fm-3m", "property": "relaxed structure and ground state", "method": {"name": "r²SCAN", "program": "VASP 6.6.1", "in_general": "The crystal is relaxed with density functional theory in VASP, a plane-wave PAW code, using r²SCAN, a meta-GGA functional, with spin. DFT starts from a learned potential's guess (PET-MAD or PET-OMat) where that lies near the starting structure, and from the starting structure too where the guess goes far. A few collinear magnetic orders are tried wherever a moment survives, and the relaxation keeps the starting symmetry unless such an order lowers it. All this is at 0 K, for perfectly ordered crystals, without zero-point energy, spin–orbit coupling, a Hubbard U or long-range dispersion forces. VASP gives the energies, forces and stresses, and our own optimiser moves the atoms and the cell, with the stress corrected for the finite cutoff."}, "structure": {"cell": {"a": 5.564}, "sites": [["Ca", "4a", 0, 0, 0]], "relaxed_in": "r²SCAN", "starting_structure": "a measured one from the Crystallography Open Database", "before_relaxation": {"space_group": "Fm-3m", "cell": {"a": 5.588}, "sites": [["Ca", "4a", 0, 0, 0]]}}, "values": {"volume_Å3_per_atom": 43.06, "density_g_per_cm3": 1.55, "formation_energy_eV_per_atom": 0.0, "cohesive_energy_eV_per_atom": 2.09, "band_gap_eV": 0.0, "magnetic_order": "none"}, "measured": ["Measured at 299 K: a = 5.588 Å (Bernstein and Smith, Acta Crystallographica, 1959; COD 9011033). The relaxed volume is 1.3% smaller."], "notes_on_the_results": {"notes": ["Relaxed Ca: space group Fm-3m, 1 atom in the primitive cell, 43.06 Å³ per atom, 1.55 g/cm³", "Neighbours: Ca has 12 Ca at 3.93 Å [cuboctahedron].", "Formation energy: 0.000 eV per atom, from fcc Ca (space group Fm-3m).", "Magnetism: no moments survive from a start with parallel spins. The first, coarse run had moments, which died in the relaxation.", "Band gap (r²SCAN): none, so it is a metal. The density of states at the Fermi level, averaged over about 0.1 eV, is 1.25 per eV per atom."]}, "run_times": {"this_calculation": ["VASP, r²SCAN single point (1 atom, 5×5×5 k-mesh, spin-polarised, light settings): 13 s on 4 vCPUs (AMD EPYC).", "The learned potential PET-OMat, finite-difference Hessian to precondition DFT's relaxation, 3 runs (1 atom): 9 to 11 s each on 4 vCPUs (AMD EPYC), summing to 31 s.", "VASP, r²SCAN relaxation, 3 runs (1 atom, 3 steps): from 59 s (14×14×14 k-mesh) to 1.7 min (10×10×10 k-mesh, spin-polarised) on 4 vCPUs (AMD EPYC), summing to 4.3 min.", "VASP, r²SCAN single point with band energies (1 atom, 1,024 k-points, bands at 108 k-points): 29 s on 4 vCPUs (AMD EPYC).", "Together these used 22 vCPU-minutes."]}}